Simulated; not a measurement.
{"formula": "Ba4CaZr5O15", "space_group": "P4/mmm", "property": "relaxed structure and formation energy", "method": {"name": "r²SCAN", "program": "dft", "known_error": "On oxides and halides in our tests, it missed measured formation enthalpies by 0.07 eV per atom and volumes by 1% on average. Its competing phases and elements may have used any of our builds. Put on one zero, their energies agreed within 0.13 meV per atom in nine of ten, but about one magnetic run in fifty ended in another state."}, "notes": ["A learned potential took the relaxation's first steps, and DFT finished it. No distortion of lower symmetry was looked for, except any that an order of spins or orbitals brings, so the crystal may be unstable against one.", "The hull is built from a list of measured and predicted phases of these elements, in the same method. Most of those were relaxed by a learned potential and then loosely by DFT, which in a few left the potential's cell as it was.", "In our tests the cohesive energies of 22 transition metals missed by 0.4 eV per atom on average, and a compound carries its elements' errors in proportion.", "A label such as Ba1 counts that element's sites, in the structure's order.", "The formation energy is relative to bcc Ba, fcc Ca, ω-Zr (lower in r²SCAN than its usual form) and O₂ molecules.", "The relaxed crystal is itself among the listed phases, one from the Materials Project.", "The gap in r²SCAN is typically 20 to 30% too narrow, by our tests."], "caution": "Some of these results are doubtful; see the notes after them.", "values": {"formation_energy_eV_per_atom": -3.556, "energy_above_hull_meV_per_atom": 40, "cohesive_energy_eV_per_atom": 6.81, "band_gap_eV": 3.7, "density_g_per_cm3": 5.82, "volume_Å3_per_atom": 14.67, "magnetic_order": "none", "dimensions_of_bonding": 3, "is_polar": false, "nearest_neighbours_Å": {"Zr–O": 2.03, "Ca–O": 2.88, "Ba–O": 2.96}, "neighbours": {"Ba1 and Ba2": "12 O at 2.96 to 3.00 Å [BaO₁₂ cuboctahedron]", "Ca": "12 O (8 at 2.88 and 4 at 2.96 Å) [CaO₁₂ cuboctahedron]", "Zr1, Zr2 and Zr3": "6 O at 2.03 to 2.12 Å [ZrO₆ octahedron]", "O1": "2 Zr at 2.03 Å (180° apart) and 4 Ca at 2.96 Å", "O2, O3, O4 and O6": "2 Zr at 2.09 to 2.12 Å (180° apart) and 4 Ba at 2.96 to 2.97 Å", "O5": "2 Zr at 2.09 Å (178° apart), 2 Ca at 2.88 Å and 2 Ba at 3.00 Å"}, "shortest_distances_of_other_pairs_Å": {"Ca–Zr": 3.59, "Ba–Zr": 3.63}, "lowest_mixture_of_other_formulas": [{"formula": "BaZrO3", "space_group": "Pm-3m", "share_of_atoms": 0.8, "formation_energy_eV_per_atom": -3.596, "structure_is_from": "the Materials Project"}, {"formula": "CaZrO3", "space_group": "Pnma", "share_of_atoms": 0.2, "formation_energy_eV_per_atom": -3.595, "structure_is_from": "the Materials Project"}], "energy_above_that_mixture_meV_per_atom": 40}, "structure": {"cell": {"a": 4.187, "c": 20.93}, "sites": [["Ba", "2g", 0, 0, 0.1975], ["Ba", "2g", 0, 0, 0.3993], ["Ca", "1a", 0, 0, 0], ["Zr", "1d", 0.5, 0.5, 0.5], ["Zr", "2h", 0.5, 0.5, 0.0968], ["Zr", "2h", 0.5, 0.5, 0.2986], ["O", "1c", 0.5, 0.5, 0], ["O", "2e", 0, 0.5, 0.5], ["O", "2h", 0.5, 0.5, 0.1981], ["O", "2h", 0.5, 0.5, 0.3993], ["O", "4i", 0, 0.5, 0.0946], ["O", "4i", 0, 0.5, 0.2984]], "relaxed_in": "r²SCAN", "before_relaxation": {"source": "a calculated one from the Materials Project", "space_group": "P4/mmm", "cell": {"a": 4.238, "c": 21.198}, "sites": [["Ba", "2g", 0, 0, 0.1988], ["Ba", "2g", 0, 0, 0.4], ["Ca", "1a", 0, 0, 0], ["Zr", "1d", 0.5, 0.5, 0.5], ["Zr", "2h", 0.5, 0.5, 0.0974], ["Zr", "2h", 0.5, 0.5, 0.2994], ["O", "1c", 0.5, 0.5, 0], ["O", "2e", 0, 0.5, 0.5], ["O", "2h", 0.5, 0.5, 0.1989], ["O", "2h", 0.5, 0.5, 0.3997], ["O", "4i", 0, 0.5, 0.0955], ["O", "4i", 0, 0.5, 0.2997]]}}, "notes_on_the_results": {"notes": ["Through its 12 O, Ba1 shares faces with 5 Ba, 1 Ca and 8 Zr, and corners with 8 Ba and 4 Ca. Through its 12 O, Ba2 shares faces with 6 Ba and 8 Zr, and corners with 12 Ba. Through its 12 O, Ca shares faces with 2 Ba, 4 Ca and 8 Zr, and corners with 8 Ba and 4 Ca. Through their 6 O, Zr1 and Zr3 each share faces with 8 Ba, and corners with 6 Zr (Zr–O–Zr 180°). Through its 6 O, Zr2 shares faces with 4 Ba and 4 Ca, and corners with 6 Zr (Zr–O–Zr 178 to 180°).", "Another structure of this formula, one from the Materials Project in space group I-42m, lies 11 meV per atom below the crystal. That structure has a formation energy of −3.567 eV per atom and 14.5 Å³ per atom, and is listed with 50 atoms in its primitive cell. On its own mesh of k-points, that structure's gap is 3.9 eV in r²SCAN.", "No moments survive from a start with parallel spins.", "Whether the band gap is direct is left open, since the calculated cell is nearly 5 copies of a smaller one, whose bands it folds together."]}, "run_times": {"relaxation_and_ground_state": ["The learned potential PET-MAD, first guess at the structure, which DFT may not use (25 atoms): 12 s on 4 vCPUs (AMD EPYC).", "r²SCAN single point, 2 runs (25 atoms): 11 s (32 k-points, spin-polarised) and 31 s (98 k-points) on 4 vCPUs.", "r²SCAN relaxation (25 atoms, 32 k-points, 5 steps): 18 s on 4 vCPUs (AMD EPYC 9R45).", "r²SCAN single point with band energies, 2 runs (25 atoms, 32 k-points): 13 s (bands at 13 k-points) and 40 s (bands at 42 k-points) on 4 vCPUs.", "Together these used 8.3 vCPU-minutes."]}}